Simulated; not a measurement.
{"formula": "Sr(BrO3)2·H2O", "space_group": "C2/c", "property": "Bader charges", "method": {"name": "r²SCAN, with Bader's analysis of the density", "program": "our DFT code", "known_error": "In our tests on over 100 crystals, our DFT code's and VASP's mean charges of an element differed by 0.01 e in the median, and by about 0.3 e at most, in perchlorates, where our DFT code's match a calculation with all the electrons."}, "notes": ["Sites are numbered by element in the order of the structure's list, and are given only where an element's atoms differ by 0.05 e or more.", "A Bader charge is not an oxidation state: in a salt it's usually smaller, and in an alloy it also counts how the atoms share the space.", "Our own script averages the atoms' charges, and gives any maximum of the density on a bond between two like atoms of a non-metal or metalloid to those atoms.", "The remaining notes are on the crystal's structure and ground state.", "The gap in r²SCAN is typically 20 to 30% too narrow, by our tests."], "values": {"mean_charges_e": {"Sr": 1.73, "H": 0.62, "Br": 2.14, "O": -1.04}, "charges_of_unlike_sites_e": {"O1": -1.27, "O2": -1.01, "O3": -0.99, "O4": -1.0}, "mean_basin_volumes_Å3": {"Sr": 16.9, "H": 1.8, "Br": 14.4, "O": 15.4}}, "structure": {"cell": {"a": 12.748, "b": 7.612, "c": 8.877, "beta": 132.76}, "sites": [["Sr", "4e", 0, 0.1512, 0.25], ["H", "8f", 0.0331, 0.2511, 0.8645], ["Br", "8f", 0.1931, 0.4748, 0.6978], ["O", "4e", 0, 0.8224, 0.25], ["O", "8f", 0.0953, 0.3407, 0.1051], ["O", "8f", 0.1415, 0.0456, 0.6217], ["O", "8f", 0.1893, 0.4121, 0.5143]], "relaxed_in": "r²SCAN", "starting_structure": "a calculated one from the Materials Project"}, "ground_state": {"method": "r²SCAN", "program": "our DFT code", "energy_above_hull_meV_per_atom": 89, "magnetic_order": "none"}, "run_times": {"this_property": ["Our DFT code, r²SCAN single point with Bader charges (24 atoms, 5×5×5 k-mesh): 11 s on 16 vCPUs (AMD EPYC)."]}}